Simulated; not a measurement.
{"formula": "Sr2NiPdN", "space_group": "P4/mmm", "property": "relaxed structure and formation energy", "method": {"name": "r²SCAN", "program": "dft", "known_error": "On compounds other than oxides and halides in our tests, it missed measured formation enthalpies by 0.06 eV per atom and volumes by 1.6% on average. Its competing phases and elements may have used any of our builds. Put on one zero, their energies agreed within 0.13 meV per atom in nine of ten, but about one magnetic run in fifty ended in another state."}, "notes": ["A learned potential took the relaxation's first steps, and DFT finished it. No distortion of lower symmetry was looked for, except any that an order of spins or orbitals brings, so the crystal may be unstable against one.", "In our tests the cohesive energies of 22 transition metals missed by 0.4 eV per atom on average, and a compound carries its elements' errors in proportion.", "The states at the Fermi level are averaged over about 0.1 eV.", "Our list of phases has no other structure of this formula, so none was compared."], "structure": {"cell": {"a": 5.349, "c": 3.537}, "sites": [["Sr", "2e", 0, 0.5, 0.5], ["Ni", "1a", 0, 0, 0], ["Pd", "1c", 0.5, 0.5, 0], ["N", "1b", 0, 0, 0.5]], "relaxed_in": "r²SCAN", "before_relaxation": {"source": "a calculated one from the Alexandria database", "space_group": "P4/mmm", "cell": {"a": 5.383, "c": 3.575}, "sites": [["Sr", "2e", 0, 0.5, 0.5], ["Ni", "1a", 0, 0, 0], ["Pd", "1c", 0.5, 0.5, 0], ["N", "1b", 0, 0, 0.5]]}}, "values": {"formation_energy_eV_per_atom": -0.582, "energy_above_hull_meV_per_atom": 51, "cohesive_energy_eV_per_atom": 4.01, "band_gap_eV": 0.0, "states_at_fermi_level_per_eV_per_atom": 0.37, "unenhanced_sommerfeld_coefficient_mJ_per_K2_per_mol_of_atoms": 0.88, "density_g_per_cm3": 5.81, "volume_Å3_per_atom": 20.24, "magnetic_order": "none", "dimensions_of_bonding": 3, "is_polar": false, "nearest_neighbours_Å": {"Ni–N": 1.77, "Sr–N": 2.67, "Sr–Pd": 3.21}, "neighbours": {"Sr": "2 N at 2.67 Å (180° apart), 4 Ni at 3.21 Å and 4 Pd at 3.21 Å", "Ni": "2 N at 1.77 Å (180° apart) and 8 Sr at 3.21 Å", "Pd": "8 Sr at 3.21 Å and 2 Pd at 3.54 Å", "N": "2 Ni at 1.77 Å (180° apart) and 4 Sr at 2.67 Å [NNi₂Sr₄ octahedron]"}, "shortest_distances_of_other_pairs_Å": {"Sr–Sr": 3.54, "Ni–Ni": 3.54, "Ni–Pd": 3.78}, "lowest_mixture_of_other_formulas": [{"formula": "SrNiN", "space_group": "Pnma", "share_of_atoms": 0.6, "formation_energy_eV_per_atom": -0.651, "structure_is_from": "the Materials Project"}, {"formula": "SrPd", "space_group": "Cmcm", "share_of_atoms": 0.4, "formation_energy_eV_per_atom": -0.606, "structure_is_from": "the Materials Project"}], "energy_above_that_mixture_meV_per_atom": 51}, "notes_on_the_results": {"notes": ["The hull is built from a list of measured and predicted phases of these elements, in the same method. Most of those were relaxed by a learned potential and then loosely by DFT, which in a few left the potential's cell as it was. Where a further search of such a phase's structure and magnetic order ended lower and lowers the hull, that result counts.", "The formation energy is relative to fcc Sr (ferromagnetic in r²SCAN, unlike the real metal; the moments lower that metal by about 8 meV per Sr atom), ferromagnetic fcc Ni, fcc Pd (ferromagnetic in r²SCAN, unlike the real metal; the moments lower that metal by about 10 meV per Pd atom) and N₂ molecules.", "No lower state came from starting with parallel or opposed spins. The first, coarse run had moments, which died in the relaxation."]}, "run_times": {"relaxation_and_ground_state": ["The learned potential PET-OMat, first guess at the structure, which DFT may not use (5 atoms): 15 s on 4 vCPUs (AMD EPYC).", "r²SCAN single point, 12 runs: from 7 s (5 atoms, 300 k-points, light settings) to 27 s (10 atoms, 160 k-points, spin-polarised, light settings) on 4 vCPUs (AMD EPYC), summing to 2.5 min.", "r²SCAN relaxation, 2 runs (5 atoms, 350 k-points, spin-polarised, 4 steps): 21 to 23 s each on 4 vCPUs (AMD EPYC).", "r²SCAN single point with band energies (5 atoms, 432 k-points, bands at 213 k-points): 16 s on 4 vCPUs (AMD EPYC).", "Together these used 15 vCPU-minutes."]}}